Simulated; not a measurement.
{"formula": "Mg3ZnSe4", "space_group": "P-43m", "property": "surface energy and band edges", "of": {"face": "(1 0 0)", "termination": "half a plane of Mg, with 2 Se at 1.50 Å beneath it as cut"}, "method": {"name": "r²SCAN+rVV10 on a slab, with HSE06 for the band edges that are marked so", "program": "dft", "known_error": "In our tests on ten faces, ionisation energies were on average 0.4 eV off in HSE06 and 0.8 in r²SCAN, and up to 1.1 and 1.7 too low (MgO), and seven faces' affinities 0.3 and 0.4 eV off on average, and up to 0.9 and 1.2; the surface energy is untested."}, "notes": ["The cut leaves half of one plane on each side, and a face that ends in a whole plane can have very different values.", "The cut breaks 11.7 Mg–Se (2.56 Å) bonds per nm², for the two new faces together.", "The slab is bare and stoichiometric. A learned potential (PET-OMat) chose its cut and starting positions, from which r²SCAN+rVV10 relaxed it, with its middle held. A reconstruction may have been missed.", "The remaining notes are on the crystal's structure and ground state.", "The gap in r²SCAN+rVV10 is typically 20 to 30% too narrow, by our tests."], "caution": "Some of these results are doubtful; see the notes after them.", "values": {"surface_energy_J_per_m2": 0.96, "ionisation_energy_eV": 6.05, "electron_affinity_eV": 3.26, "ionisation_energy_hse06_eV": 6.36, "electron_affinity_hse06_eV": 3.11, "gap_at_face_eV": 2.79, "tensile_surface_stress_averaged_over_directions_N_per_m": -0.4, "outer_atoms_move_out_from_slab_middle_A": {"Mg": -1.33}}, "structure": {"cell": {"a": 5.857}, "sites": [["Mg", "3c", 0, 0.5, 0.5], ["Zn", "1a", 0, 0, 0], ["Se", "4e", 0.2434, 0.2434, 0.2434]], "relaxed_in": "r²SCAN+rVV10", "starting_structure": "a calculated one from the Alexandria database", "slab": {"atoms": 32, "thickness_A": 23.4, "surface_cell": {"a": 5.86, "b": 5.86, "gamma": 90.0}}}, "ground_state": {"method": "r²SCAN+rVV10", "program": "dft", "energy_above_hull_meV_per_atom": 31, "magnetic_order": "none"}, "notes_on_the_results": {"notes": ["Relaxing moves Mg atoms by up to 1.3 Å, so the values are of a face that has rearranged, and may no longer end as it was cut."]}, "run_times": {"this_property": ["The learned potential PET-OMat, first guess at the structure, which DFT may not use (8 atoms): 7 s on 4 vCPUs (Intel Xeon).", "The learned potential PET-OMat, screening and relaxations of candidate slabs, 4 runs (at most 128 atoms): from 54 s (1 face) to 3.5 min (9 faces) on 16 vCPUs, summing to 6.7 min.", "r²SCAN+rVV10 single point, 14 runs: from 14 s (32 atoms, 16 k-points, cell with vacuum) to 7.1 min (96 atoms, 21 k-points, cell with vacuum) on 16 vCPUs (AMD EPYC), summing to 27 min.", "r²SCAN+rVV10 single point, 9 runs: from 11 s (8 atoms, 162 k-points) to 1.8 min (8 atoms, 1,176 k-points) on 4 vCPUs, summing to 5.5 min.", "r²SCAN+rVV10 relaxation in a fixed cell (24 atoms, 6 k-points, cell with vacuum, 4 steps): 37 s on 4 vCPUs (AMD EPYC 9R45).", "r²SCAN+rVV10 relaxation in a fixed cell, 5 runs (cell with vacuum): from 13 s (24 atoms, 9 k-points, 5 steps) to 2.6 min (64 atoms, 4 k-points, 13 steps) on 16 vCPUs (AMD EPYC), summing to 4.1 min.", "r²SCAN+rVV10 single point with band energies, 3 runs (cell with vacuum): from 27 s (32 atoms, 16 k-points, bands at 20 k-points) to 4.4 min (64 atoms, 6 k-points, bands at 17 k-points) on 16 vCPUs (AMD EPYC), summing to 5.9 min.", "r²SCAN+rVV10 single point with band energies, 2 runs (8 atoms, bands at 1 k-point): 6 s (32 k-points) and 7 s (54 k-points) on 4 vCPUs (AMD EPYC).", "HSE06 single point (8 atoms, 54 k-points): 16 s on 16 vCPUs (AMD EPYC).", "HSE06 single point, 3 runs (cell with vacuum): from 3.6 min (24 atoms, 9 k-points) to 22 min (40 atoms, 4 k-points) on 16 vCPUs (AMD EPYC), summing to 32 min.", "Together these used 21 vCPU-hours.", "These runs were for 6 cuts of its faces together."]}}